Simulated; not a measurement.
{"formula": "Sc2FeCoGa4", "space_group": "Pm", "property": "plasma frequency and Fermi velocity", "method": {"name": "r²SCAN", "program": "The DFT code and BoltzTraP2 26.3.1", "known_error": "In our tests on 28 metals, its plasma frequencies missed the measured ones by 13% in the median and were mostly too high, most of all in the magnets Fe and FeSn, at 1.7 and 2.6 times the measured."}, "notes": ["BoltzTraP2 interpolated the bands from 639 irreducible k-points. The sums over the Fermi surface are at 300 K, without spin–orbit coupling. The plasma frequency is Drude's, unscreened. All electrons are taken to have one mean free path λ, which isn't calculated. Correlations that make electrons heavier are left out.", "These are the figures of the magnetic order that is given, and can change much with that order.", "The remaining notes are on the crystal's structure and ground state.", "r²SCAN puts the magnetic metals Cr, Fe and Co too low in energy beside many of their compounds, so one that has been made can seem unstable, most of all where that element is among its competing phases.", "r²SCAN can give a metal moments that are too large, or that the real one lacks, and can choose the wrong order."], "caution": "The crystal's structure or ground state is in some doubt; see the notes after the results.", "values": {"plasma_frequency_eV": 1.84, "rms_fermi_velocity_1e5_m_per_s": 2.21, "resistivity_times_mean_free_path_1e-16_ohm_m2": 35.7, "lowest_plasma_frequency_eV": 1.16, "highest_plasma_frequency_eV": 2.69, "resistivity_times_mean_free_path_along_best_axis_1e-16_ohm_m2": 17.5, "resistivity_times_mean_free_path_along_worst_axis_1e-16_ohm_m2": 79.0}, "structure": {"cell": {"a": 4.129, "b": 6.259, "c": 5.208, "beta": 110.87}, "sites": [["Sc", "1a", 0, 0, 0], ["Sc", "1b", 0.144, 0.5, 0.3103], ["Fe", "1a", 0.2526, 0, 0.5739], ["Co", "1b", 0.9038, 0.5, 0.7519], ["Ga", "2c", 0.4613, 0.3025, 0.8954], ["Ga", "2c", 0.6923, 0.2023, 0.4286]], "relaxed_in": "r²SCAN", "starting_structure": "a calculated one from the Open Quantum Materials Database"}, "ground_state": {"method": "r²SCAN", "program": "dft", "energy_above_hull_meV_per_atom": 90, "magnetic_order": "antiferromagnetic"}, "notes_on_the_results": {"notes": ["The plasma frequency is 2.69 eV along c, 1.26 normal to the bc plane and 1.16 along b, with a root mean square of 1.84. On their own k-mesh, these sums have 0.42 states per eV and atom at the Fermi level.", "The resistivity times λ is 17.5 × 10⁻¹⁶ Ω m² along c, 69.7 normal to the bc plane and 79.0 along b, with a harmonic mean of 35.7.", "The remaining notes are on the crystal's structure and ground state.", "The crystal's relaxation began in space group Amm2 with 8 atoms in the primitive cell, and didn't keep that symmetry.", "Against the structure on which the magnetic orders were first compared, the lowest one's relaxation strains the crystal by up to 3.8% and shifts atoms by up to 0.13 Å."]}, "run_times": {"this_property": ["r²SCAN single point with band energies, 5 runs (16 atoms, 400 k-points, spin-polarised): from 67 s (bands at 98 k-points) to 3.5 min (bands at 639 k-points) on 16 vCPUs (AMD EPYC), summing to 12 min.", "BoltzTraP2, band interpolation and Boltzmann transport, 3 runs (16 atoms, 16 bands): from 4 s (98 irreducible k-points) to 7 s (639 irreducible k-points) on 4 vCPUs (AMD EPYC), summing to 17 s.", "Together these used 3.2 vCPU-hours."]}}